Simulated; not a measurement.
{"material": "amorphous Sb₂₉Ge₂₁S₅₀", "family": "selector and phase-change alloys", "design": {"base": "S", "second": "Ge", "second_percent": 21, "third": "Sb", "third_percent": 29, "fourth": null, "fourth_percent": 0}, "nominal_atomic_percent": {"Ge": 21.0, "S": 50.0, "Sb": 29.0}, "method": "One cell of this glass, which learned potentials quenched from the melt and DFT then relaxed. One cell's values scatter about the glass's. The melts were cooled under a load, which was chosen to bring six trial glasses near their measured densities. So fast a quench leaves more disorder than a real glass has, and the composition may really crystallise or unmix. VASP then calculated the cells in r²SCAN+rVV10 at one k-point, without spin. A cell counts as relaxed if no force is over 0.15 eV/Å. A learned potential proposes how the ions follow a strain or a field, and directions in which it slides are pinned. That can leave one cell's modulus a fifth too high. The moduli are Voigt's averages, an upper bound. Neighbours are counted within 0.4 Å of the sum of their covalent radii but not across four-membered rings, and their means are over the atoms. The mean bond length averages each kind of bond's median. The formation energy is from the elements' crystals and molecules, whose runs had their own cutoff and k-meshes, with no correction. The electrons' responses are plain r²SCAN's. The spectrum is of independent electrons on a finer mesh, with the empty bands raised by HSE06's shift. Tauc's line is fitted where α is 100,000 to 400,000 per cm. The index is at 1550 nm, from that spectrum alone. The index leaves out the defects' absorption, below the Tauc gap or under 0.25 eV in r²SCAN. A nearly gapless cell's index can be a fifth from the others'.", "check_against_measurements": {"summary": "Against measurements on chalcogenide films and glasses, this method's mean error, and its root-mean-square error in a change, were: density 3% low and 4% (32 cases, and 1 with no value); Young's modulus 14% low and 20% (32 cases); index 7% high and 11% (18 cases); dielectric constant κ 4% high and 24% (8 cases, and 2 with no value); Tauc gap 22% low and 29% (27 cases). Over amorphous materials of all sorts, they were 1% high and 2% for 50 bond lengths, and 1% high and 13% for 53 coordination numbers. Between like materials the Tauc gap did no better than predicting no change. There were too few cases to judge dielectric constant κ. No formation energy or thermal conductivity was compared.", "properties": {"density": {"bar": "met", "least_change_taken_as_resolved": "10%"}, "Young's modulus": {"bar": "missed, with an error in a change of 20%, against a bar of 13% and 44% for predicting no change", "least_change_taken_as_resolved": "22%"}, "refractive index": {"bar": "missed, with an error in a change of 11%, against a bar of 3.5% and 22% for predicting no change", "least_change_taken_as_resolved": "13%"}, "mean bond length": {"bar": "missed, with an error in a change of 2.7% among films, against a bar of 2% and 22% for predicting no change", "least_change_taken_as_resolved": "4%"}, "mean coordination number": {"bar": "missed, with an error in a change of 13% (15% among films), against a bar of 10% and 69% for predicting no change", "least_change_taken_as_resolved": "17%"}}, "failed": {"Tauc gap, between like materials": "an error in a change of 29%, against a bar of 9% and 24% for predicting no change"}}, "atoms_in_the_cell": {"Ge": 21, "S": 49, "Sb": 28}, "density_g_per_cm3": 4.091, "youngs_modulus_gpa": 24.559, "mean_coordination": 2.694, "mean_bond_length_angstrom": 2.453, "formation_energy_ev_per_atom": -0.159, "bulk_modulus_gpa": 18.623, "shear_modulus_gpa": 9.592, "failures": [], "structure_from_the_learned_potential": {"cubic_cell_side_angstrom": 13.733, "positions_angstrom": {"Ge": [[9.38, 1.284, 2.008], [1.149, 9.64, 3.995], [10.019, 12.04, 9.042], [12.846, 5.933, 5.225], [9.982, 2.114, 8.624], [2.773, 10.236, 10.222], [12.498, 2.939, 0.985], [11.532, 2.767, 11.351], [6.164, 12.442, 10.014], [5.875, 10.813, 12.796], [10.704, 9.371, 0.671], [0.267, 3.153, 9.229], [6.843, 2.758, 7.086], [11.08, 8.269, 7.937], [1.501, 7.173, 12.651], [10.959, 5.226, 3.045], [4.644, 3.915, 9.025], [12.377, 1.584, 8.113], [7.55, 5.833, 8.275], [7.77, 8.448, 6.39], [4.555, 0.547, 5.852]], "S": [[11.583, 7.225, 3.89], [4.907, 12.503, 7.149], [3.847, 13.344, 4.018], [10.223, 7.226, 0.894], [12.25, 6.346, 7.405], [9.912, 10.173, 2.588], [3.092, 1.982, 6.702], [2.015, 9.568, 12.434], [6.58, 7.943, 8.175], [7.798, 11.046, 8.679], [1.847, 1.934, 10.275], [12.809, 10.175, 4.693], [7.284, 12.392, 12.132], [12.85, 10.051, 0.743], [2.392, 9.782, 5.882], [8.004, 6.562, 5.236], [4.877, 6.82, 3.432], [10.684, 3.048, 13.427], [11.682, 4.049, 4.889], [9.66, 3.5, 10.331], [5.702, 4.687, 6.955], [5.662, 5.698, 13.678], [10.178, 10.164, 12.377], [6.935, 9.145, 0.008], [2.843, 6.408, 10.779], [11.907, 1.552, 2.628], [1.827, 11.252, 2.596], [13.077, 4.358, 10.87], [6.736, 10.018, 5.208], [9.88, 9.286, 6.403], [2.562, 12.472, 10.891], [11.009, 12.267, 6.665], [0.579, 2.279, 13.689], [9.007, 13.399, 3.662], [4.219, 11.689, 0.235], [0.245, 13.684, 5.008], [12.899, 13.442, 9.346], [12.764, 9.596, 8.577], [13.032, 7.565, 11.691], [8.794, 0.268, 9.028], [1.319, 4.529, 7.836], [12.836, 4.964, 1.689], [9.961, 7.416, 9.581], [9.056, 3.07, 6.82], [6.462, 1.523, 5.278], [5.124, 10.22, 10.704], [6.382, 5.158, 10.343], [6.035, 1.996, 8.974], [10.124, 13.199, 0.483]], "Sb": [[4.623, 1.652, 12.588], [2.75, 1.329, 2.688], [7.93, 4.598, 13.5], [7.452, 1.917, 12.608], [5.165, 7.003, 11.462], [10.016, 6.371, 12.316], [8.344, 11.901, 1.848], [6.101, 0.962, 1.242], [4.971, 3.252, 2.647], [1.289, 2.266, 5.015], [8.412, 8.64, 11.463], [4.193, 10.541, 2.412], [11.709, 0.044, 11.568], [0.284, 13.575, 13.364], [13.251, 9.94, 11.983], [13.38, 11.254, 6.792], [1.045, 7.51, 2.47], [1.717, 5.757, 4.621], [7.278, 7.243, 2.989], [3.735, 4.089, 0.172], [7.281, 12.104, 6.478], [1.835, 13.64, 8.94], [3.719, 7.847, 1.48], [2.874, 7.467, 6.64], [11.723, 0.718, 5.65], [12.259, 12.836, 1.858], [8.288, 4.478, 2.631], [0.816, 6.813, 8.663]]}}, "structure_relaxed_by_dft": {"cubic_cell_side_angstrom": 13.822, "positions_angstrom": {"Ge": [[9.677, 1.424, 2.065], [1.21, 9.619, 4.147], [9.92, 12.246, 9.163], [12.734, 6.073, 5.31], [9.877, 2.167, 8.57], [2.599, 10.209, 10.487], [12.674, 2.969, 0.816], [11.716, 2.611, 11.113], [6.03, 12.362, 10.082], [5.844, 10.819, 12.89], [10.806, 9.573, 0.794], [0.408, 3.214, 9.289], [6.72, 2.824, 7.021], [10.935, 8.162, 7.957], [1.148, 7.292, 12.619], [11.09, 5.248, 2.937], [4.725, 4.099, 9.122], [12.405, 1.572, 8.565], [7.686, 5.892, 8.119], [7.727, 8.532, 6.333], [4.504, 0.561, 5.795]], "S": [[11.576, 7.272, 3.795], [4.901, 12.597, 7.084], [3.767, 13.469, 3.943], [10.321, 7.423, 0.859], [11.819, 6.189, 7.366], [10.013, 10.326, 2.742], [3.044, 1.999, 6.682], [1.799, 9.621, 12.641], [6.571, 7.989, 8.134], [7.784, 11.096, 8.721], [2.008, 1.946, 10.332], [12.919, 9.994, 4.885], [7.214, 12.408, 12.147], [12.988, 10.139, 0.822], [2.568, 9.772, 5.935], [8.015, 6.622, 5.205], [5.048, 6.922, 3.384], [10.891, 2.786, 13.313], [11.852, 4.071, 4.733], [9.677, 3.441, 10.385], [5.582, 4.745, 6.929], [6.047, 5.67, 13.694], [10.301, 10.512, 12.682], [6.949, 9.204, 0.05], [2.433, 6.805, 10.693], [12.241, 1.667, 2.622], [1.819, 11.227, 2.682], [13.261, 4.362, 10.937], [6.742, 10.147, 5.172], [9.833, 9.363, 6.465], [2.61, 12.518, 11.146], [11.083, 12.327, 6.75], [0.793, 2.403, 13.772], [9.116, 13.662, 3.699], [4.213, 11.747, 0.263], [0.268, 13.737, 5.199], [13.183, 13.321, 9.556], [12.493, 9.592, 8.742], [12.697, 7.787, 11.654], [8.623, 0.303, 8.863], [1.415, 4.624, 7.881], [12.787, 5.084, 1.393], [9.733, 7.214, 9.549], [8.931, 3.176, 6.785], [6.41, 1.54, 5.202], [5.046, 10.142, 10.848], [6.761, 5.062, 10.23], [5.851, 2.002, 8.865], [10.343, 13.369, 0.56]], "Sb": [[4.834, 1.685, 12.68], [2.652, 1.419, 2.67], [8.321, 4.538, 13.554], [7.677, 1.812, 12.943], [5.885, 6.983, 11.505], [10.458, 6.636, 12.313], [8.57, 12.099, 1.895], [6.062, 0.946, 1.392], [4.885, 3.326, 2.603], [1.211, 2.261, 5.062], [8.361, 8.563, 11.512], [4.169, 10.502, 2.395], [12.227, 13.5, 11.875], [0.641, 13.714, 13.601], [12.902, 10.318, 12.143], [13.326, 11.163, 7.002], [1.13, 7.501, 2.579], [1.57, 5.84, 4.833], [7.457, 7.26, 2.905], [3.96, 4.229, 13.809], [7.291, 12.214, 6.531], [1.909, 13.643, 9.155], [3.767, 7.779, 1.44], [2.903, 7.474, 6.818], [11.911, 0.76, 6.007], [12.5, 13.048, 1.921], [8.493, 4.466, 2.598], [0.816, 6.855, 8.855]]}}, "run_times": ["melt and quench on a learned NEP in LAMMPS, and an anneal on PET-MAD-S 1.6, 6 runs (98 to 102 atoms): 728 to 781 s each on 4 vCPUs (Intel Xeon).", "r²SCAN+rVV10 relaxation in VASP, 6 runs (98 to 102 atoms): 571 to 1,803 s each on 16 vCPUs (AMD EPYC).", "r²SCAN response to a field in VASP, with no result: 5,773 s on 16 vCPUs (AMD EPYC).", "r²SCAN+rVV10 elastic constants in VASP, 6 runs (98 to 102 atoms): 699 to 1,225 s each on 16 vCPUs (AMD EPYC, Intel Xeon).", "HSE06 levels in VASP, 4 runs (98 to 102 atoms): 153 to 203 s each on 16 vCPUs (AMD EPYC, Intel Xeon).", "r²SCAN optical spectrum in VASP, 4 runs (98 to 102 atoms): 574 to 751 s each on 16 vCPUs (AMD EPYC).", "r²SCAN response to a field in VASP, 3 runs (98 to 102 atoms): 2,226 to 4,170 s each on 16 vCPUs (AMD EPYC).", "r²SCAN+rVV10 force constants in VASP, 3 runs (98 to 102 atoms): 678 to 908 s each on 16 vCPUs (AMD EPYC)."]}